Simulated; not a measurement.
{"formula": "Ag2ZnSiS4", "space_group": "Pmn2_1", "property": "Pockels effect", "method": {"name": "r²SCAN perturbation theory for χ⁽²⁾, the Raman tensors, the Born charges and the vibrations at Γ, in a clamped cell at 0 K and at low optical frequency", "program": "The DFT code, with our own scripts for combining those by Veithen, Gonze and Ghosez's formula", "known_error": "In our tests on ten bulk crystals with gaps over 1.5 eV in r²SCAN, a main entry was typically 16% from the measured one and 0.6 to 1.3 times it, but three or four times off against films of AlN and GaN, and other entries were rougher."}, "notes": ["r is in Voigt's notation, with x, y and z along a, b and c. Symmetry gives the entries that aren't listed, and all change sign in the inverted crystal.", "Each largest value is over all polarisations of the light and directions of the field. The field's sense, which isn't given, is the one that makes r positive, and its parts' signs follow that.", "A field E changes the refractive index n by −n³rE/2.", "The remaining notes are on the crystal's structure and ground state.", "r²SCAN puts Cu's and Ag's filled d levels too high, so such a compound's gap is typically 0.6 to 1.1 eV too narrow, and can close."], "values": {"largest_r_pm_per_V": 2.72, "largest_n3r_pm_per_V": 40.0, "largest_n3r_over_the_permittivity_along_the_field_pm_per_V": 4.59, "of_the_largest_r": {"light_polarised": "along c", "field": "along c", "electrons_part_pm_per_V": 1.58, "ions_part_pm_per_V": 1.14, "clamped_permittivity_along_the_field": 8.71, "vibrations_that_give_most": [{"frequency_cm-1": 241, "part_pm_per_V": 0.36, "kinetic_energy": "86% on S"}, {"frequency_cm-1": 173, "part_pm_per_V": 0.33, "kinetic_energy": "51% on S, 23% on Zn, 14% on Si and 11% on Ag"}, {"frequency_cm-1": 186, "part_pm_per_V": 0.21, "kinetic_energy": "50% on S, 24% on Si and 19% on Ag"}]}, "r_pm_per_V": {"r33": -2.72, "r23": 1.58, "r42": 1.23, "r51": 1.22, "r13": 0.68}, "electrons_parts_pm_per_V": {"r33": -1.58, "r23": 0.68, "r42": 0.67, "r51": 0.2, "r13": 0.21}, "ions_parts_pm_per_V": {"r33": -1.14, "r23": 0.9, "r42": 0.56, "r51": 1.02, "r13": 0.47}, "refractive_indices_for_light_polarised": {"along a": 2.349, "along b": 2.432, "along c": 2.45}}, "structure": {"cell": {"a": 7.321, "b": 7.045, "c": 6.444}, "sites": [["Ag", "4b", 0.2395, 0.1662, 0], ["Zn", "2a", 0, 0.3614, 0.4809], ["Si", "2a", 0, 0.6637, 0.9849], ["S", "2a", 0, 0.3909, 0.8452], ["S", "2a", 0, 0.6522, 0.3152], ["S", "4b", 0.2387, 0.8196, 0.8904]], "relaxed_in": "r²SCAN", "starting_structure": "a calculated one from the Open Quantum Materials Database"}, "ground_state": {"method": "r²SCAN", "program": "dft", "energy_above_hull_meV_per_atom": 14, "magnetic_order": "none"}, "notes_on_the_results": {"notes": ["The electrons' response keeps r²SCAN's own gap, which is about 1.9 eV on its k-mesh, though a mesh can miss the band edges. The cell is clamped, as above its acoustic resonances, so the part that a piezoelectric strain adds is left out.", "The product n³r is largest for about the same light and field as r.", "The ratio of n³r to the clamped permittivity along the field is largest for about the same light and field as r.", "The remaining notes are on the crystal's structure and ground state.", "The crystal lies 14 meV per atom above another structure of this formula, one from the Materials Project in space group Pc."]}, "run_times": {"this_property": ["r²SCAN DFPT Raman tensors and χ⁽²⁾ with their ground state (16 atoms, 4×4×4 k-mesh, 180-point k-mesh for the density and further k-points of its own for the field's response): 5.8 min on 16 vCPUs (AMD EPYC).", "r²SCAN DFPT Γ-point phonons, permittivity and Born charges with their ground state (16 atoms, 48 k-points, 150-point k-mesh for the density and further k-points of its own for the field's response): 2.2 min on 16 vCPUs (AMD EPYC).", "Together these used 2.1 vCPU-hours."]}}